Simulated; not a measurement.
{"formula": "Mg2HfZn9", "space_group": "R-3m", "property": "Bader charges", "method": {"name": "r²SCAN, with Bader's analysis of the density", "program": "our DFT code", "known_error": "In our tests on over 100 crystals, our DFT code's and VASP's mean charges of an element differed by 0.01 e in the median, and by about 0.3 e at most, in perchlorates, where our DFT code's match a calculation with all the electrons."}, "notes": ["Sites are numbered by element in the order of the structure's list, and are given only where an element's atoms differ by 0.05 e or more.", "A Bader charge is not an oxidation state: in a salt it's usually smaller, and in an alloy it also counts how the atoms share the space.", "Our own script averages the atoms' charges, and gives any maximum of the density on a bond between two like atoms of a non-metal or metalloid to those atoms.", "Electrons between the atoms, as in an electride, count as an atom's unless the density has a maximum there.", "The values leave out spin–orbit coupling."], "structure": {"cell": {"a": 5.124, "c": 24.639}, "sites": [["Mg", "6c", 0, 0, 0.14], ["Hf", "3a", 0, 0, 0], ["Zn", "3b", 0, 0, 0.5], ["Zn", "6c", 0, 0, 0.3332], ["Zn", "18h", 0.1648, 0.8352, 0.2498]], "relaxed_in": "r²SCAN", "starting_structure": "a calculated one from the Alexandria database"}, "values": {"mean_charges_e": {"Mg": 1.58, "Hf": 1.36, "Zn": -0.5}, "charges_of_unlike_sites_e": {"Zn1": -0.74, "Zn2": -0.32, "Zn3": -0.52}, "mean_basin_volumes_Å3": {"Mg": 6.4, "Hf": 17.6, "Zn": 17.4}}, "ground_state": {"method": "r²SCAN", "program": "our DFT code", "energy_above_hull_meV_per_atom": 55, "magnetic_order": "none"}, "run_times": {"this_property": ["Our DFT code, r²SCAN single point with Bader charges (12 atoms, 500 k-points): 29 s on 4 vCPUs (AMD EPYC)."]}}